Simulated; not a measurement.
{"formula": "Ga2AsP", "space_group": "I-42d", "property": "surface energy and band edges", "of": {"face": "(0 0 1)", "termination": "half a plane of Ga, with AsP at 1.39 Å beneath it as cut"}, "method": {"name": "r²SCAN on a slab, with HSE06 for the band edges that are marked so", "program": "dft", "known_error": "In our tests on ten faces, ionisation energies were on average 0.4 eV off in HSE06 and 0.8 in r²SCAN, and up to 1.1 and 1.7 too low (MgO), and seven faces' affinities 0.3 and 0.4 eV off on average, and up to 0.9 and 1.2; the surface energy is untested."}, "notes": ["The band edges are the crystal's own, and leave out the face's states in the gap.", "The cut leaves half of one plane on each side, and a face that ends in a whole plane can have very different values.", "The cut breaks 6.5 Ga–As (2.45 Å) and 6.5 Ga–P (2.37 Å) bonds per nm², for the two new faces together.", "The slab is bare and stoichiometric. A learned potential (PET-OMat) chose its cut and starting positions, from which r²SCAN relaxed it, with its middle held. A reconstruction may have been missed.", "The remaining notes are on the crystal's structure and ground state.", "The gap in r²SCAN is typically 20 to 30% too narrow, by our tests."], "caution": "Some of these results are doubtful; see the notes after them.", "values": {"surface_energy_J_per_m2": 1.1, "ionisation_energy_eV": 4.92, "electron_affinity_eV": 3.27, "ionisation_energy_hse06_eV": 5.1, "electron_affinity_hse06_eV": 3.04, "gap_at_face_eV": 1.14, "empty_surface_states_below_conduction_bottom_eV": 0.51, "tensile_surface_stress_averaged_over_directions_N_per_m": 0.0, "outer_atoms_move_out_from_slab_middle_A": {"Ga": -1.1}}, "structure": {"cell": {"a": 5.558, "c": 11.104}, "sites": [["Ga", "8d", 0.2621, 0.25, 0.125], ["As", "4a", 0, 0, 0], ["P", "4b", 0, 0, 0.5]], "relaxed_in": "r²SCAN", "starting_structure": "a calculated one from the Alexandria database", "slab": {"atoms": 32, "thickness_A": 22.2, "surface_cell": {"a": 5.56, "b": 5.56, "gamma": 90.0}}}, "ground_state": {"method": "r²SCAN", "program": "dft", "energy_above_hull_meV_per_atom": 3, "magnetic_order": "none"}, "notes_on_the_results": {"notes": ["Relaxing moves Ga atoms by up to 1.1 Å, so the values are of a face that has rearranged, and may no longer end as it was cut.", "The remaining notes are on the crystal's structure and ground state.", "An estimate puts this formula's other structure higher. It rests on a stored DFT result in the DFT code's r²SCAN+rVV10, shifted by a fit to the scale of the DFT code's r²SCAN. Only the shift depends on a structure that a learned potential relaxed."]}, "run_times": {"this_property": ["The learned potential PET-OMat, first guess at the structure, which DFT may not use (8 atoms): 8 s on 4 vCPUs (Intel Xeon).", "The learned potential PET-OMat, screening and relaxations of candidate slabs, 3 runs (at most 128 atoms): from 45 s (1 face) to 3.4 min (13 faces) on 16 vCPUs (Intel Xeon), summing to 5.0 min.", "r²SCAN relaxation in a fixed cell, 6 runs (cell with vacuum): from 16 s (24 atoms, 9 k-points, 4 steps) to 87 s (72 atoms, 6 k-points, 6 steps) on 16 vCPUs (AMD EPYC), summing to 3.9 min.", "r²SCAN single point, 8 runs: from 12 s (8 atoms, 63 k-points) to 53 s (24 atoms, 16 k-points, cell with vacuum) on 4 vCPUs (AMD EPYC), summing to 3.5 min.", "r²SCAN single point, 4 runs (cell with vacuum): from 19 s (32 atoms, 16 k-points) to 53 s (72 atoms, 8 k-points) on 16 vCPUs (AMD EPYC), summing to 2.0 min.", "r²SCAN single point with band energies, 3 runs (cell with vacuum): from 46 s (32 atoms, 16 k-points, bands at 28 k-points) to 2.6 min (72 atoms, 8 k-points, bands at 18 k-points) on 16 vCPUs (AMD EPYC), summing to 4.2 min.", "r²SCAN single point with band energies (8 atoms, 75 k-points, bands at 1 k-point): 9 s on 4 vCPUs (AMD EPYC).", "HSE06 single point with band energies (8 atoms, 75 k-points, bands at 3 k-points): 24 s on 16 vCPUs (AMD EPYC).", "HSE06 single point, 3 runs (cell with vacuum): from 3.2 min (24 atoms, 4 k-points) to 44 min (48 atoms, 3 k-points) on 16 vCPUs (AMD EPYC), summing to 52 min.", "Together these used 18 vCPU-hours.", "These runs were for 3 cuts of its faces together."]}}